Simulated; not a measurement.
{"formula": "Cu2AuF8", "space_group": "C2/m", "property": "relaxed structure and formation energy", "method": {"name": "r²SCAN+rVV10", "program": "our DFT code", "known_error": "On crystals of molecules or chains in our tests, it missed measured formation enthalpies by 0.07 eV per atom and volumes by 3% on average; but in 131 F-rich crystals, r²SCAN+rVV10, mostly without a U, made every volume smaller than the measured one, by 6% on average. Its competing phases and elements may have used any of our builds. Put on one zero, their energies agreed within 0.13 meV per atom in nine of ten, but about one magnetic run in fifty ended in another state."}, "notes": ["The values with spin–orbit coupling rest on a further run, with no atom moved and the spins started along c. All the others leave it out. In our tests on six compounds, our DFT code and VASP differed by 0.01 eV per atom on average in the coupling's effect on the formation energy.", "The hull is built from a list of measured and predicted phases of these elements, in the same method. Most of those were relaxed by a learned potential and then loosely by DFT, which in a few left the potential's cell as it was.", "In our tests the cohesive energies of 22 transition metals missed by 0.4 eV per atom on average, and a compound carries its elements' errors in proportion.", "A label such as F1 counts that element's sites, in the structure's order.", "The formation energy is relative to fcc Cu, fcc Au and F₂ molecules.", "Our list of phases has no other structure of this formula, so none was compared.", "Without a U, the gap in r²SCAN+rVV10 of a compound with moments on an open d shell can be several times too narrow.", "r²SCAN+rVV10 can choose the wrong magnetic order, or give one to a crystal that really has none."], "caution": "Some of these results are doubtful; see the notes after them.", "values": {"formation_energy_eV_per_atom": -1.404, "energy_above_hull_meV_per_atom": 157, "cohesive_energy_eV_per_atom": 3.15, "band_gap_eV": 0.06, "gap_is_direct": false, "least_direct_gap_eV": 0.15, "density_g_per_cm3": 5.51, "volume_Å3_per_atom": 13.04, "magnetic_order": "ferromagnetic", "kind_of_order_is_decided_in_this_method": false, "net_moment_μB_per_formula_unit": 1.0, "formation_energy_with_spin_orbit_eV_per_atom": -1.415, "band_gap_with_spin_orbit_eV": 0.05, "dimensions_of_bonding": 1, "is_polar": false, "nearest_neighbours_Å": {"Cu–F": 1.77, "Au–F": 1.92}, "neighbours": {"Cu": "5 F at 1.77 to 2.10 Å [2 more F at 2.59 Å]", "Au": "4 F at 1.92 Å [AuF₄ square, angles 78 to 102°]", "F1": "2 Cu at 1.81 and 1.93 Å (101° apart)", "F2": "1 Cu at 1.77 Å", "F3": "1 Au at 1.92 Å and 1 Cu at 2.10 Å (Au–F–Cu 101°)"}, "shortest_distances_of_other_pairs_Å": {"Cu–Cu": 2.89, "Cu–Au": 3.09}, "lowest_mixture_of_other_formulas": [{"formula": "CuAu2F8", "space_group": "P2_1/c", "share_of_atoms": 0.5, "formation_energy_eV_per_atom": -1.382, "structure_is_by_analogy": true}, {"formula": "CuF3", "space_group": "R-3c", "share_of_atoms": 0.364, "formation_energy_eV_per_atom": -1.698, "structure_is_from": "our own calculations"}, {"formula": "CuF2", "space_group": "P2_1/c", "share_of_atoms": 0.136, "formation_energy_eV_per_atom": -1.855, "structure_is_from": "the Materials Project"}], "energy_above_that_mixture_meV_per_atom": 157}, "structure": {"cell": {"a": 8.862, "b": 4.983, "c": 8.779, "beta": 132.25}, "sites": [["Cu", "4i", 0.0821, 0, 0.4029], ["Au", "2a", 0, 0, 0], ["F", "4i", 0.1634, 0, 0.6695], ["F", "4i", 0.3281, 0, 0.4883], ["F", "8j", -0.0232, 0.2439, 0.1531]], "relaxed_in": "r²SCAN+rVV10", "before_relaxation": {"source": "a calculated one from the Alexandria database", "space_group": "C2/m", "cell": {"a": 9.062, "b": 5.238, "c": 8.58, "beta": 115.41}, "sites": [["Cu", "4i", 0.1064, 0, 0.4121], ["Au", "2a", 0, 0, 0], ["F", "4i", 0.1139, 0, 0.6405], ["F", "4i", 0.3215, 0, 0.4825], ["F", "8j", 0.0542, 0.2398, 0.1916]]}}, "notes_on_the_results": {"notes": ["DFT reaches this structure both by itself and after a learned potential has taken the relaxation's first steps. No distortion of lower symmetry was looked for, except any that an order of spins or orbitals brings, so the crystal may be unstable against one.", "Another state ties with parallel spins, which are shown by convention.", "The crystal's relaxation moved far from the starting structure.", "Through its 5 F, Cu shares edges with 1 Cu and 1 Au. Through its 4 F, Au shares edges with 2 Cu.", "The strongest bonds, judged by their lengths, form chains, and the shortest contact between those is F–F at 2.55 Å.", "The magnetic order is undecided, since the lowest states are too close to rank with confidence.", "The band gap is indirect, from a point near k = (0.03, 0.52, −0.48) to the zone-boundary point k = (1, 0, −0.5). Both edges of the gap belong to the majority spin. The least direct gap within one spin lies at a point near k = (1, 0.4, −0.51). Here k is in the reciprocal axes of the conventional cell.", "Spin–orbit coupling changes the gap by at most a third, and on average narrows the direct gaps by under a third of the least one, so the bands are taken not to be inverted by it."]}, "run_times": {"relaxation_and_ground_state": ["The learned potential PET-MAD, first guess at the structure, which DFT may not use (11 atoms): 16 s on 4 vCPUs (Intel Xeon).", "Our DFT code, r²SCAN+rVV10 single point, 3 runs (11 atoms): from 13 s (196 k-points, light settings) to 19 s (63 k-points, spin-polarised) on 4 vCPUs (Intel Xeon), summing to 49 s.", "Our DFT code, r²SCAN+rVV10 single point, 27 runs (spin-polarised): from 6 s (11 atoms, 196 k-points, light settings) to 51 s (44 atoms, 60 k-points, light settings) on 16 vCPUs (AMD EPYC), summing to 6.4 min.", "Our DFT code, r²SCAN+rVV10 relaxation, 7 runs (spin-polarised): from 7 s (11 atoms, 72 k-points, 2 steps) to 88 s (44 atoms, 168 k-points, 3 steps) on 16 vCPUs (AMD EPYC), summing to 3.2 min.", "Our DFT code, r²SCAN+rVV10 single point with band energies, 4 runs (11 atoms, spin-polarised): from 9 s (196 k-points, bands at 21 k-points) to 34 s (672 k-points, bands at 450 k-points) on 16 vCPUs (AMD EPYC), summing to 77 s.", "Our DFT code, r²SCAN+rVV10+SOC single point with band energies, 2 runs (11 atoms, 196 k-points): 18 s (with a search for the band edges over many further k-points) and 24 s (bands at 21 k-points) on 16 vCPUs (AMD EPYC).", "Together these used 3.2 vCPU-hours."]}}